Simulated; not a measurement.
{"material": "amorphous SiO₂/largely crystalline HfO₂ with an oxide layer of Mg, at 10.9×10¹⁴ cations/cm²", "family": "thinner and thicker dipole layers between amorphous silica and largely crystalline hafnia", "design": {"dopant": "Mg", "codopant": null, "share": 50, "cations": 12}, "added_cations_1e14_per_cm2": {"Mg": 10.88}, "method": "Learned potentials made this structure. NEP89 quenched the two films, and PET-MAD relaxed them, and then, with every mass set to 25 u, melted the middle of the stack at 5000 K, held it at 3200 K for 4.5 ps, cooled it to 1400 K in 9 ps and then to 100 K, and relaxed it. r²SCAN at 500 eV (PAW, Γ point, dipole correction) then relaxed it for up to 12 steps, towards 0.12 eV/Å. Atoms tagged 0 stayed where the potentials put them, and those tagged 2 moved as one body. The undoped stacks' and crystalline oxides' values were calculated beforehand in the DFT code, with the same PAW files. A threshold shift is the vacuum step of a blank, which is the same stack with a layer of HfO₂, less this stack's. The blank's layer has as many cations as this one. What HSE06 adds to the blank is taken from a blank with eight. No cell was tested for whether bonds still join the silica to the hafnia.", "check_against_measurements": "At this dose the method failed its check. With La, Al and Y, mean shifts from the blank were 0.37 V off, where predicting no shift gives 0.29, though the three came out in the measured order. From the stack with no layer, which wasn't the check's zero, they were 0.20 V off. The measured values were interpolated or scaled from other doses, and the other elements and quantities are unchecked at this one. Measured with Mg alone, in other stacks: −0.2 V (Ritzenthaler et al., ICICDT 2015) and −0.5 V (Sato et al., VLSI Symposium 2008), both at unknown doses.", "limits": "There is no silicon channel, gate metal or fixed charge, and the layer was put at the interface by hand. The potentials have no explicit long-range electrostatics. PET-MAD's energies favour large dipoles more than r²SCAN's do, so it probably exaggerates differences between layers. The slab's free faces can set its gap. The melt's height is fixed by an assumed volume for each oxide, which the added thickness mostly repeats.", "note": "This is one small glass. Its step scatters from glass to glass by 0.6 to 1.2 V, depending on the layer, so only the mean of many is a prediction. A state's shares are as the DFT code divides it among the atoms, and another division would give other shares.", "zero_of_the_shifts": "The blank only adds HfO₂ to HfO₂, which should shift nothing, yet its vacuum step lies 0.41 ± 0.05 V from that of the stack with no layer, for an unknown cause. So the zero of these shifts is unsure by about that much, and those from the blank were mostly more negative than the measured ones.", "threshold_shift_of_all_cells_V": {"mean": -0.498, "standard_error": 0.091, "cells": 128, "mean_from_the_stack_with_no_layer": -0.088}, "r2SCAN": {"vacuum_step_hafnia_less_silica_eV": -0.784, "slab_gap_eV": 3.967, "highest_filled_state_shares": {"O": 0.95, "Si": 0.0, "Hf": 0.03, "Mg": 0.02}, "lowest_empty_state_shares": {"O": 0.4, "Si": 0.0, "Hf": 0.58, "Mg": 0.02}, "threshold_shift_V": -0.264, "largest_force_left_eV_per_angstrom": 0.067, "dopants": {"Mg": {"effective_coordination_number": 4.22, "oxygen_bond_angstrom": 2.031, "share_of_its_oxygens_on_Si": 0.39, "share_of_its_oxygens_on_Hf": 0.71}}, "Si_O_Si_bridges": 41, "oxygens_on_one_Si": 14, "O_O_bonds": 0}, "structure_from_the_learned_potentials": {"cell_angstrom": [10.5, 10.5, 29.0], "elements": "O O Si O O Si O O O O Si Si O Si O O Si Si Si O Si O O O Si Si O O O O Si Si O O O O Si O O O O O Si O Si Si O Si O O O O Si O O O O O O O O Si O Si Si Si O O Si O O O O O Hf O O O O O O Hf Hf Hf Hf O Hf Hf O O O O O O O Hf O Hf O O O O O O Hf O Hf Hf O O Hf O Hf O O O O O Hf Hf Hf O O Hf O O O Hf O O O Hf Hf O O Hf O O O O Hf Hf O O O O O O Mg O O Mg Mg Mg O O Mg Mg Mg Mg Mg Mg Mg O O O O Mg", "tags": "100111001101111001110010100101000110100000010100001100010110011111110101211221212111122111112222212112211222112221221111111122221112212212112222111111111111111111111111", "positions_angstrom": [[3.148, 4.554, 11.804], [4.109, 6.675, 7.493], [1.584, 4.051, 8.016], [7.637, 0.81, 14.068], [6.63, 5.031, 11.431], [2.271, 3.488, 10.854], [2.352, 7.379, 5.74], [8.678, 5.124, 7.633], [4.838, 0.531, 10.342], [8.24, 3.797, 9.6], [1.629, 8.667, 6.46], [6.697, 5.958, 14.696], [8.961, 7.718, 11.856], [1.474, 9.07, 9.568], [7.117, 1.273, 11.498], [1.655, 8.47, 8.086], [7.398, 9.168, 8.549], [2.55, 8.446, 12.182], [8.258, 1.042, 12.61], [0.807, 5.818, 12.659], [3.836, 0.393, 6.318], [2.869, 3.189, 7.548], [2.787, 4.912, 14.319], [0.127, 3.354, 7.852], [2.343, 5.583, 12.915], [7.943, 5.652, 6.269], [7.91, 9.407, 5.449], [10.444, 9.123, 10.061], [6.96, 10.434, 7.629], [2.319, 8.166, 10.618], [5.672, 6.67, 7.913], [6.789, 10.482, 6.008], [5.194, 10.15, 5.768], [2.158, 0.036, 9.666], [1.89, 9.561, 15.269], [5.534, 3.272, 6.674], [9.129, 9.093, 11.017], [0.074, 8.82, 5.972], [6.182, 8.06, 8.608], [6.534, 6.389, 6.581], [7.602, 4.289, 5.397], [2.514, 9.981, 6.066], [3.943, 3.288, 6.319], [1.092, 8.796, 12.874], [9.007, 8.393, 6.175], [0.772, 9.852, 14.149], [3.984, 0.674, 7.923], [2.973, 6.073, 6.487], [8.116, 2.613, 7.3], [3.692, 1.853, 5.564], [1.224, 2.79, 11.863], [1.652, 4.338, 9.627], [9.042, 3.619, 8.148], [3.614, 4.779, 5.665], [7.008, 1.477, 5.364], [3.605, 9.543, 12.681], [8.846, 6.849, 5.622], [3.119, 2.34, 10.105], [5.911, 4.547, 14.456], [8.65, 8.45, 7.773], [5.913, 5.393, 8.881], [3.512, 0.895, 9.461], [9.26, 2.318, 12.666], [0.302, 2.367, 13.138], [5.629, 1.734, 11.117], [6.694, 4.358, 9.95], [6.164, 7.069, 13.606], [5.764, 3.02, 10.107], [7.038, 2.917, 6.134], [7.845, 9.411, 10.061], [1.665, 5.462, 7.238], [4.845, 2.17, 12.478], [0.498, 5.988, 23.63], [5.704, 2.07, 16.211], [10.461, 4.231, 18.754], [8.139, 7.729, 21.621], [5.418, 0.734, 21.816], [0.425, 8.859, 17.328], [8.183, 2.477, 23.575], [7.106, 8.838, 15.906], [0.493, 2.488, 23.635], [5.267, 8.334, 16.768], [3.288, 7.867, 19.368], [9.05, 8.864, 16.44], [1.972, 7.676, 16.277], [0.491, 9.491, 23.636], [6.891, 4.228, 23.203], [0.04, 7.812, 19.139], [9.356, 9.42, 19.926], [5.56, 7.599, 18.537], [3.489, 4.199, 17.036], [8.526, 0.188, 17.19], [8.139, 4.226, 21.617], [8.183, 9.474, 23.581], [5.418, 4.234, 21.813], [1.641, 7.739, 23.207], [0.168, 0.736, 21.819], [2.145, 3.61, 15.66], [2.888, 7.745, 21.62], [1.775, 3.529, 19.23], [5.611, 10.292, 17.543], [8.139, 0.726, 21.623], [5.418, 7.737, 21.815], [4.226, 2.477, 20.029], [3.713, 4.229, 19.064], [0.166, 7.738, 21.82], [4.303, 2.484, 22.102], [6.889, 7.729, 23.206], [3.96, 6.001, 19.975], [8.473, 4.342, 18.013], [1.639, 0.738, 23.21], [8.188, 5.973, 23.576], [9.554, 2.483, 22.104], [3.873, 7.47, 15.529], [5.742, 2.482, 23.63], [2.934, 9.49, 23.58], [3.31, 8.843, 17.559], [9.356, 2.743, 19.892], [7.334, 3.824, 19.564], [6.746, 0.488, 15.806], [9.023, 0.763, 19.141], [0.44, 6.824, 15.29], [3.158, 7.04, 12.799], [5.105, 0.747, 19.233], [2.889, 4.237, 21.617], [2.939, 5.989, 23.571], [2.936, 2.492, 23.579], [9.556, 5.983, 22.104], [0.437, 0.993, 18.735], [8.321, 5.869, 14.288], [5.671, 4.073, 18.411], [9.552, 9.486, 22.107], [6.888, 0.729, 23.207], [10.176, 5.922, 19.848], [5.745, 5.982, 23.627], [4.306, 5.985, 22.098], [6.979, 1.631, 19.286], [0.168, 4.233, 21.819], [0.503, 4.275, 16.81], [9.827, 9.264, 14.599], [1.644, 4.236, 23.205], [4.302, 9.486, 22.105], [5.741, 9.482, 23.633], [2.889, 0.743, 21.623], [4.974, 10.15, 15.006], [8.831, 7.476, 17.874], [1.809, 6.797, 18.197], [2.984, 1.92, 15.112], [7.4, 6.114, 17.914], [9.172, 10.318, 12.065], [4.486, 9.504, 20.053], [10.237, 7.294, 13.414], [7.557, 6.493, 12.305], [2.059, 1.644, 19.76], [7.162, 5.77, 19.828], [6.375, 6.263, 16.267], [5.421, 3.996, 16.391], [4.02, 0.901, 16.432], [9.993, 5.04, 15.202], [3.905, 0.812, 13.662], [5.154, 4.147, 12.694], [4.646, 8.3, 13.885], [1.729, 10.173, 18.023], [1.627, 8.966, 19.679], [0.419, 3.394, 14.376], [0.807, 0.874, 13.609], [3.258, 0.977, 18.243], [6.663, 7.541, 20.164]]}, "structure_after_r2SCAN": {"cell_angstrom": [10.5, 10.5, 29.0], "elements": "O O Si O O Si O O O O Si Si O Si O O Si Si Si O Si O O O Si Si O O O O Si Si O O O O Si O O O O O Si O Si Si O Si O O O O Si O O O O O O O O Si O Si Si Si O O Si O O O O O Hf O O O O O O Hf Hf Hf Hf O Hf Hf O O O O O O O Hf O Hf O O O O O O Hf O Hf Hf O O Hf O Hf O O O O O Hf Hf Hf O O Hf O O O Hf O O O Hf Hf O O Hf O O O O Hf Hf O O O O O O Mg O O Mg Mg Mg O O Mg Mg Mg Mg Mg Mg Mg O O O O Mg", "tags": "100111001101111001110010100101000110100000010100001100010110011111110101211221212111122111112222212112211222112221221111111122221112212212112222111111111111111111111111", "positions_angstrom": [[3.392, 4.602, 11.585], [4.109, 6.675, 7.493], [1.584, 4.051, 8.016], [7.936, 0.932, 14.007], [6.706, 5.019, 11.421], [2.46, 3.505, 10.772], [2.352, 7.379, 5.74], [8.678, 5.124, 7.633], [5.002, 0.54, 10.311], [8.285, 3.821, 9.602], [1.629, 8.667, 6.46], [7.073, 5.977, 14.628], [9.174, 7.686, 11.774], [1.594, 9.064, 9.574], [7.305, 1.348, 11.445], [1.655, 8.47, 8.086], [7.398, 9.168, 8.549], [2.816, 8.42, 12.079], [8.484, 1.103, 12.517], [1.098, 5.785, 12.593], [3.836, 0.393, 6.318], [2.869, 3.189, 7.548], [3.257, 4.775, 14.063], [0.127, 3.354, 7.852], [2.642, 5.561, 12.768], [7.943, 5.652, 6.269], [7.91, 9.407, 5.449], [10.562, 9.157, 10.029], [6.96, 10.434, 7.629], [2.5, 8.112, 10.529], [5.672, 6.67, 7.913], [6.789, 10.482, 6.008], [5.194, 10.15, 5.768], [2.302, 0.013, 9.745], [2.238, 9.55, 15.098], [5.534, 3.272, 6.674], [9.246, 9.082, 10.969], [0.074, 8.82, 5.972], [6.182, 8.06, 8.608], [6.534, 6.389, 6.581], [7.602, 4.289, 5.397], [2.514, 9.981, 6.066], [3.943, 3.288, 6.319], [1.356, 8.781, 12.75], [9.007, 8.393, 6.175], [1.064, 9.815, 14.035], [3.984, 0.674, 7.923], [2.973, 6.073, 6.487], [8.116, 2.613, 7.3], [3.692, 1.853, 5.564], [1.531, 2.772, 11.851], [1.684, 4.314, 9.616], [9.042, 3.619, 8.148], [3.614, 4.779, 5.665], [7.008, 1.477, 5.364], [3.884, 9.514, 12.559], [8.846, 6.849, 5.622], [3.28, 2.358, 10.013], [6.303, 4.552, 14.437], [8.65, 8.45, 7.773], [5.913, 5.393, 8.881], [3.64, 0.882, 9.48], [9.548, 2.332, 12.522], [0.566, 2.353, 13.076], [5.792, 1.758, 11.08], [6.73, 4.37, 9.936], [6.497, 7.061, 13.538], [5.856, 3.007, 10.032], [7.038, 2.917, 6.134], [7.919, 9.381, 10.048], [1.665, 5.462, 7.238], [5.021, 2.178, 12.45], [0.932, 6.053, 23.486], [5.997, 2.072, 16.165], [10.874, 4.279, 18.655], [8.572, 7.794, 21.477], [5.852, 0.799, 21.672], [0.811, 8.897, 17.192], [8.617, 2.542, 23.432], [7.483, 8.904, 15.789], [0.927, 2.553, 23.491], [5.646, 8.349, 16.623], [3.72, 7.93, 19.223], [9.396, 8.943, 16.383], [2.349, 7.695, 16.161], [0.925, 9.556, 23.492], [7.324, 4.294, 23.059], [0.462, 7.878, 19.023], [9.772, 9.493, 19.786], [5.899, 7.653, 18.414], [3.844, 4.243, 16.901], [8.892, 0.272, 17.084], [8.572, 4.292, 21.474], [8.617, 9.539, 23.438], [5.852, 4.299, 21.669], [2.074, 7.804, 23.063], [0.602, 0.801, 21.675], [2.509, 3.621, 15.536], [3.322, 7.81, 21.476], [2.174, 3.566, 19.126], [6.012, 10.294, 17.452], [8.572, 0.791, 21.479], [5.852, 7.802, 21.671], [4.645, 2.547, 19.891], [4.096, 4.29, 18.94], [0.6, 7.804, 21.676], [4.736, 2.549, 21.958], [7.323, 7.794, 23.062], [4.362, 6.058, 19.838], [8.878, 4.396, 17.891], [2.072, 0.804, 23.066], [8.622, 6.038, 23.432], [9.988, 2.548, 21.96], [4.234, 7.442, 15.412], [6.176, 2.547, 23.486], [3.368, 9.555, 23.436], [3.695, 8.91, 17.393], [9.771, 2.808, 19.769], [7.728, 3.888, 19.443], [7.09, 0.534, 15.738], [9.423, 0.839, 19.027], [0.891, 6.75, 15.174], [3.444, 7.025, 12.692], [5.513, 0.811, 19.096], [3.323, 4.302, 21.473], [3.373, 6.054, 23.427], [3.37, 2.557, 23.435], [9.99, 6.048, 21.96], [0.825, 1.057, 18.579], [8.691, 5.882, 14.2], [6.059, 4.13, 18.295], [9.986, 9.551, 21.964], [7.321, 0.794, 23.063], [10.587, 5.986, 19.724], [6.179, 6.047, 23.483], [4.74, 6.05, 21.954], [7.39, 1.698, 19.151], [0.602, 4.298, 21.675], [0.908, 4.272, 16.719], [10.148, 9.183, 14.514], [2.077, 4.301, 23.061], [4.735, 9.551, 21.962], [6.174, 9.547, 23.49], [3.323, 0.808, 21.48], [5.305, 10.147, 14.916], [9.21, 7.546, 17.792], [2.215, 6.842, 18.088], [3.268, 1.889, 15.068], [7.828, 6.155, 17.799], [9.299, 10.3, 12.017], [4.931, 9.566, 19.918], [10.493, 7.253, 13.34], [7.802, 6.423, 12.196], [2.457, 1.681, 19.637], [7.548, 5.835, 19.703], [6.783, 6.352, 16.182], [5.78, 3.992, 16.317], [4.356, 0.872, 16.339], [10.345, 5.024, 15.144], [4.148, 0.756, 13.603], [5.278, 4.158, 12.8], [4.955, 8.277, 13.76], [2.112, 10.221, 17.885], [2.048, 9.037, 19.536], [0.721, 3.372, 14.314], [1.03, 0.844, 13.525], [3.647, 1.01, 18.152], [7.073, 7.62, 20.011]]}, "run_times": ["melt and quench of 2 cells with the learned potential PET-MAD, 64 runs (168 atoms): 2,048 to 5,435 s each on 4 vCPUs (AMD EPYC, Intel Xeon).", "r²SCAN relaxation, 128 runs (168 atoms): 111 to 1,016 s each on 16 vCPUs (AMD EPYC, Intel Xeon).", "HSE06 single point, 4 runs (168 atoms): 385 to 671 s each on 16 vCPUs (AMD EPYC, Intel Xeon)."]}